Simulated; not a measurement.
{"formula": "Ce2PuS6", "space_group": "Immm", "property": "band gap", "method": {"name": "HSE06, without phonons or spin–orbit coupling", "program": "dft", "known_error": "We have no test on such magnets, and in our tests on four magnetic dioxides of actinides HSE06 missed the measured gap by 0.3 eV on average."}, "notes": ["Whether the gap is direct is judged in the zone of the magnetic cell, which is twice as large as the crystal's primitive cell and folds its bands.", "Spin–orbit coupling, which is left out, splits a partly filled f shell, and may change this gap markedly.", "The remaining notes are on the crystal's structure and ground state.", "r²SCAN leaves the 4f electron of trivalent Ce at the Fermi level, which can make an insulator a metal. A partly filled 4f shell has several states in r²SCAN, and a calculation can end in one that is up to 0.1 eV per atom above the lowest.", "A partly filled 5f shell has several states in r²SCAN, and a calculation can end in one that is up to 0.1 eV per atom above the lowest, with another gap and another ranking of the magnetic orders.", "r²SCAN puts the filled 5f levels of plutonium too high and the empty ones too low, so the real gap may be much wider than r²SCAN's.", "r²SCAN can choose the wrong magnetic order, or give one to a crystal that really has none."], "caution": "The crystal's structure or ground state is in some doubt; see the notes after the results.", "structure": {"cell": {"a": 4.631, "b": 6.582, "c": 13.717}, "sites": [["Ce", "4i", 0, 0, 0.3334], ["Pu", "2a", 0, 0, 0], ["S", "4h", 0, 0.2555, 0.5], ["S", "8l", 0, 0.2511, 0.1646]], "relaxed_in": "r²SCAN", "starting_structure": "a calculated one from the Alexandria database"}, "values": {"band_gap_eV": 1.36, "gap_type": "indirect", "least_direct_gap_eV": 1.41, "band_gap_with_spin_orbit_eV": null}, "ground_state": {"method": "r²SCAN", "program": "dft", "energy_above_hull_meV_per_atom": 41, "band_gap_eV": 0.57, "band_gap_with_spin_orbit_eV": 0.66, "magnetic_order": "antiferromagnetic"}, "notes_on_the_results": {"notes": ["HSE06 with spin–orbit coupling isn't set up here for magnets. The change that the coupling makes in r²SCAN would leave a gap of 1.44 eV, but what it does to this partly filled shell there needn't hold in HSE06.", "The remaining notes are on the crystal's structure and ground state.", "The ground state's moments on plutonium are the spins alone, without the orbital moments that spin–orbit coupling brings. The real moments on plutonium, and their order, may be quite different, or they may vanish.", "Its Ce comes out tetravalent, with no moment, which is doubtful in a compound without N, O, F or Cl: in our tests Ce was trivalent in all 30 such compounds that had a gap and a measured structure, though most of their formulas ask for that. So the real crystal, if it exists, may have moments on Ce, and then a narrower gap or none, whatever the method's usual error.", "A run with spin–orbit coupling can settle in several states, so it was started both afresh and from the saved density of a run without the coupling. The start from the density gives the values with the coupling, since it ended 53 meV per Pu atom below the fresh start, which had a gap of 0.44 eV. These starts can't rule out a still lower state. Each run that read the density was on the DFT code, and its time includes a repeat of the run that saved it."]}, "run_times": {"this_property": ["HSE06 single point with band energies, 2 runs (18 atoms, 25 k-points, bands at 7 k-points, spin-polarised): 17 to 28 min each on 16 vCPUs.", "PBEsol+U single point, 2 runs (18 atoms, 12 k-points, spin-polarised): 61 to 64 s each on 4 vCPUs (Intel Xeon).", "PBEsol+U search for the lowest filling of the orbitals (18 atoms, 12 k-points, spin-polarised, light settings): 7.7 min on 4 vCPUs (Intel Xeon).", "Together these used 13 vCPU-hours."]}}